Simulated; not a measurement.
{"formula": "BiSb3Te6", "space_group": "R-3m", "property": "quasiparticle band gap", "method": {"name": "G₀W₀ from r²SCAN, without phonons or spin–orbit coupling", "program": "dft", "known_error": "In our tests on nine simple compounds of Tl, Pb or Bi, G₀W₀ from r²SCAN was 0.7 eV too wide on average without spin–orbit coupling."}, "notes": ["Spin–orbit coupling on Bi, Sb and Te can narrow the gap by tenths of an eV or more where their p or d states form a band edge, above all a degenerate one.", "The DFT code gives the quasiparticle levels, and our own scripts extrapolate them in plane waves and k-points and interpolate them onto a denser mesh of k-points.", "The remaining notes are on the crystal's structure and ground state.", "The ground state's band edges weren't searched for again with spin–orbit coupling, so its gap with that may be too wide. The ground state's two gaps alone don't show whether spin–orbit coupling has inverted the bands."], "caution": "Some of these results are doubtful; see the notes after them.", "structure": {"cell": {"a": 8.628, "c": 31.106}, "sites": [["Bi", "6c", 0, 0, 0.3984], ["Sb", "18h", 0.1659, 0.8341, 0.9363], ["Te", "3a", 0, 0, 0], ["Te", "6c", 0, 0, 0.2162], ["Te", "9e", 0.5, 0, 0], ["Te", "18h", 0.1621, 0.8379, 0.1192]], "relaxed_in": "r²SCAN+rVV10", "starting_structure": "an ordered model of a disordered alloy, made by putting other elements into a structure from the Materials Project or the Crystallography Open Database and relaxing it with the learned potential PET-OMat"}, "values": {"band_gap_eV": 0.56, "gap_type": "direct", "valence_top_at": "Γ", "conduction_bottom_at": "Γ", "least_direct_gap_eV": 0.56, "numerical_error_eV": 0.06, "quasiparticle_weight_at_valence_top": 0.75, "quasiparticle_weight_at_conduction_bottom": 0.76, "gap_between_the_same_states_in_r²SCAN_eV": 0.39, "gap_between_the_same_states_with_bare_exchange_eV": 3.6, "band_gap_with_spin_orbit_eV": null}, "measured": ["Measured on Bi(SbTe2)3 (alloy, R-3m): band gap 0.17 eV (FTIR absorption edge)."], "ground_state": {"method": "r²SCAN+rVV10", "program": "dft", "energy_above_hull_meV_per_atom": 0, "band_gap_eV": 0.37, "band_gap_with_spin_orbit_eV": 0.17, "magnetic_order": "none"}, "notes_on_the_results": {"notes": ["G₀W₀ starts from r²SCAN without rVV10, whose gap on this structure is 0.39 eV.", "On 9 k-points, with the screening and the empty bands cut off at 100 eV, G₀W₀'s gap is an unconverged 0.45 eV. Extrapolating the mesh, from 4 and 9 points, changes that by +0.03 eV. Extrapolating the basis, by runs with harder PAW files and cutoffs of up to 260 eV on a coarser mesh, and by a remainder that is fitted to higher cutoffs in small cells, changes it by +0.08 eV. The numerical error is about ±0.06 eV, mostly from the basis.", "The gap with spin–orbit coupling isn't given as a value. The coupling leaves r²SCAN with a least direct gap of 0.14 eV, too narrow to rule out an inversion of the bands. Adding its shifts all the same would leave 0.29 eV, which may be far out. If the bands are inverted, the shifts go to the wrong states, and that figure is too wide by about twice r²SCAN's inverted gap."]}, "run_times": {"this_property": ["G₀W₀@r²SCAN quasiparticle energies with their ground state, 3 runs (20 atoms): from 21 s (4 k-points, 1,674 bands, 100 eV screening cutoff) to 54 s (1 k-point, 3,399 bands, 165 eV screening cutoff) on 16 vCPUs (AMD EPYC), summing to 1.9 min.", "G₀W₀@r²SCAN quasiparticle energies with their ground state, 2 runs (20 atoms, 1 k-point): 36 s (1,674 bands, 100 eV screening cutoff) and 71 s (1,815 bands, 105 eV screening cutoff) on 4 vCPUs (AMD EPYC).", "G₀W₀@r²SCAN quasiparticle energies with their ground state (20 atoms, 1 k-point, 6,546 bands, 260 eV screening cutoff): 2.5 min on 60 vCPUs (Intel Xeon).", "r²SCAN+rVV10 single point with band energies, 2 runs (20 atoms, 49 k-points, bands at 2 k-points): 11 to 12 s each on 16 vCPUs (AMD EPYC).", "r²SCAN single point (20 atoms, 16 k-points): 11 s on 4 vCPUs (AMD EPYC).", "r²SCAN single point (20 atoms, 108 k-points): 8 s on 16 vCPUs (AMD EPYC).", "r²SCAN single point with band energies, 3 runs (20 atoms, 49 k-points): from 10 s (bands at 14 k-points) to 16 s (bands at 39 k-points) on 16 vCPUs (AMD EPYC), summing to 37 s.", "r²SCAN single point with band energies, 2 runs (20 atoms): 30 s (49 k-points, bands at 2 k-points) and 31 s (25 k-points, bands at 8 k-points) on 4 vCPUs (AMD EPYC).", "r²SCAN+SOC single point with band energies, 2 runs (20 atoms, 25 k-points): 30 s (bands at 8 k-points) and 70 s (with a search for the band edges over many further k-points) on 16 vCPUs (AMD EPYC).", "Together these used 3.9 vCPU-hours."]}}